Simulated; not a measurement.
{"formula": "ZrCo3P2", "space_group": "C2/m", "property": "magnetic ground state among collinear orders", "method": {"name": "r²SCAN", "program": "dft", "known_error": "On metals of V to Ni other than oxides and halides in our tests, it told rightly whether a magnet has a net moment or is an antiferromagnet in 82 of 96, made strong magnets' net moments 14% too large on average, and gave moments to 13 of 22 that have no magnetic order. Its competing phases and elements may have used any of our builds. Put on one zero, their energies agreed within 0.13 meV per atom in nine of ten, but about one magnetic run in fifty ended in another state."}, "notes": ["The moments are spins alone, and a site's is that within a sphere whose radius is about 0.4 of its atom's shortest bond.", "A label such as Co1 counts that element's sites, in the structure's order.", "The polarisation is averaged over about 0.1 eV.", "Moments that are too large can reverse the polarisation's sign, as they do in iron.", "r²SCAN puts the magnetic metals Cr, Fe and Co too low in energy beside many of their compounds, so one that has been made can seem unstable, most of all where that element is among its competing phases.", "In our tests r²SCAN made most magnetic metals' net moments too large, a few by over half. A weak moment can be several times too large, and even a large one may not be real."], "caution": "Some of these results are doubtful; see the notes after them.", "structure": {"cell": {"a": 14.506, "b": 3.577, "c": 8.858, "beta": 107.5}, "sites": [["Zr", "2a", 0, 0, 0], ["Zr", "4i", 0.1532, 0, 0.6916], ["Co", "2d", 0, 0.5, 0.5], ["Co", "4i", 0.0419, 0, 0.3336], ["Co", "4i", 0.2181, 0, 0.3917], ["Co", "4i", 0.322, 0, 0.0363], ["Co", "4i", 0.3785, 0, 0.7962], ["P", "4i", 0.1991, 0, 0.1328], ["P", "4i", 0.3608, 0, 0.5465], ["P", "4i", 0.4628, 0, 0.218]], "relaxed_in": "r²SCAN", "starting_structure": "a calculated one from the Alexandria database"}, "values": {"magnetic_order": "ferrimagnetic", "kind_of_order_is_decided_in_this_method": false, "net_moment_μB_per_formula_unit": 0.8, "magnetisation_T": 0.13, "site_moments_μB": {"Co1": -0.1, "Co2": 0.52, "Co3": 0.57, "Co4": -0.33, "Co5": 0.63}, "spin_polarisation_at_fermi_level_percent": 33, "list_of_orders": [{"order": "the ground state's order (spins opposed in all of the Co4–Co5 pairs at 2.50 Å, none of the Co3–Co3 pairs at 2.58 Å and none of the Co2–Co2 pairs at 3.51 Å)", "energy_meV_per_magnetic_atom": 0}, {"order": "spins opposed in all of the Co4–Co5 pairs at 2.50 Å, none of the Co3–Co3 pairs at 2.58 Å and all of the Co2–Co2 pairs at 3.51 Å", "energy_meV_per_magnetic_atom": 2.7}, {"order": "spins opposed in none of the Co3–Co3 pairs at 2.58 Å and all of the Co2–Co2 pairs at 3.51 Å (0.5 μB on only 2/3 of the Co)", "energy_meV_per_magnetic_atom": 4.9}]}, "ground_state": {"method": "r²SCAN", "program": "dft", "energy_above_hull_meV_per_atom": 50}, "notes_on_the_results": {"notes": ["By their coarse meshes of k-points, the list's energies can be several meV off.", "The magnetic order is undecided, since the lowest states are too close to rank with confidence. One of them has opposed spins and no net moment, and the values are for another. Spins are parallel out to 2.45 Å, and opposed in all of the Co4–Co5 pairs at 2.50 Å and in none of the Co3–Co5 pairs at 2.55 Å.", "This is the lowest state found from 53 collinear starts. The list's distances and energies, per magnetic atom, are from rougher runs with fewer k-points, on the structure relaxed from parallel spins. Some spins of a parallel start turned over by themselves, so there is no relaxed parallel state to compare with. The list leaves out further states, from +5.5 up. The atoms that count as magnetic here are 8/9 of the Co."]}}